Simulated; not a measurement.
{"formula": "BiHfSnO6", "space_group": "P4_2nm", "property": "plasma frequency and Fermi velocity", "method": {"name": "r²SCAN", "program": "The DFT code and BoltzTraP2 26.3.1", "known_error": "In our tests on 28 metals, its plasma frequencies missed the measured ones by 13% in the median and were mostly too high, most of all in the magnets Fe and FeSn, at 1.7 and 2.6 times the measured."}, "notes": ["BoltzTraP2 interpolated the bands from 228 irreducible k-points. The sums over the Fermi surface are at 300 K, without spin–orbit coupling. The plasma frequency is Drude's, unscreened. All electrons are taken to have one mean free path λ, which isn't calculated. Correlations that make electrons heavier are left out."], "caution": "The crystal's structure or ground state is in some doubt; see the notes after the results.", "structure": {"cell": {"a": 4.894, "c": 10}, "sites": [["Bi", "2a", 0, 0, 0], ["Hf", "2a", 0, 0, 0.3308], ["Sn", "2a", 0, 0, 0.6694], ["O", "4c", 0.1806, 0.1806, 0.5029], ["O", "4c", 0.1987, 0.1987, 0.824], ["O", "4c", 0.2023, 0.2023, 0.1794]], "relaxed_in": "r²SCAN", "starting_structure": "a calculated one from the Alexandria database"}, "values": {"plasma_frequency_eV": 2.35, "rms_fermi_velocity_1e5_m_per_s": 3.78, "resistivity_times_mean_free_path_1e-16_ohm_m2": 33.9, "lowest_plasma_frequency_eV": 0.52, "highest_plasma_frequency_eV": 2.85, "resistivity_times_mean_free_path_along_best_axis_1e-16_ohm_m2": 23.0, "resistivity_times_mean_free_path_along_worst_axis_1e-16_ohm_m2": 674}, "ground_state": {"method": "r²SCAN", "program": "dft", "energy_above_hull_meV_per_atom": 104, "magnetic_order": "none"}, "notes_on_the_results": {"notes": ["The plasma frequency is 2.85 eV in the ab plane and 0.52 along c, with a root mean square of 2.35. On their own k-mesh, these sums have 0.20 states per eV and atom at the Fermi level.", "The resistivity times λ is 23.0 × 10⁻¹⁶ Ω m² in the ab plane and 674 along c, with a harmonic mean of 33.9.", "The remaining notes are on the crystal's structure and ground state.", "By the formula's charges, its Bi has a partly filled s shell, so in the real crystal those ions may split into two valences and open a gap. In our tests BaBiO₃, SrBiO₃ and BiO₂ were metals with one Bi site, but had gaps in lower forms with two."]}, "run_times": {"this_property": ["r²SCAN single point with band energies, 5 runs (18 atoms, 192 k-points): from 14 s (bands at 40 k-points) to 52 s (bands at 320 k-points) on 16 vCPUs (AMD EPYC), summing to 2.8 min.", "BoltzTraP2, band interpolation and Boltzmann transport, 3 runs (18 atoms, 2 bands): from 3 s (40 irreducible k-points) to 4 s (228 irreducible k-points) on 4 vCPUs (AMD EPYC), summing to 10 s.", "Together these used 45 vCPU-minutes."]}}